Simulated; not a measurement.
{"formula": "YSb", "space_group": "Fm-3m", "property": "Bader charges", "method": {"name": "r²SCAN+rVV10, with Bader's analysis of the density", "program": "our DFT code", "known_error": "In our tests on over 100 crystals, our DFT code's and VASP's mean charges of an element differed by 0.01 e in the median, and by about 0.3 e at most, in perchlorates, where our DFT code's match a calculation with all the electrons."}, "notes": ["A Bader charge is not an oxidation state: in a salt it's usually smaller, and in an alloy it also counts how the atoms share the space.", "Our own script averages the atoms' charges, and gives any maximum of the density on a bond between two like atoms of a non-metal or metalloid to those atoms.", "Electrons between the atoms, as in an electride, count as an atom's unless the density has a maximum there.", "The values leave out spin–orbit coupling."], "structure": {"cell": {"a": 6.184}, "sites": [["Y", "4a", 0, 0, 0], ["Sb", "4b", 0.5, 0.5, 0.5]], "relaxed_in": "r²SCAN+rVV10", "starting_structure": "a measured one from the Crystallography Open Database"}, "values": {"mean_charges_e": {"Y": 1.74, "Sb": -1.74}, "mean_basin_volumes_Å3": {"Y": 16.8, "Sb": 42.3}}, "ground_state": {"method": "r²SCAN+rVV10", "program": "our DFT code", "energy_above_hull_meV_per_atom": 0, "magnetic_order": "none"}, "run_times": {"this_property": ["Our DFT code, r²SCAN+rVV10 single point with Bader charges (2 atoms, 15×15×15 k-mesh): 3 s on 4 vCPUs (AMD EPYC)."]}}